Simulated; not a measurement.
{"formula": "RbKZrF6", "space_group": "P-31c", "property": "relaxed structure and formation energy", "method": {"name": "r²SCAN", "program": "dft", "known_error": "On oxides and halides in our tests, it missed measured formation enthalpies by 0.07 eV per atom and volumes by 1% on average. Its competing phases and elements may have used any of our builds. Put on one zero, their energies agreed within 0.13 meV per atom in nine of ten, but about one magnetic run in fifty ended in another state."}, "notes": ["A learned potential took the relaxation's first steps, and DFT finished it. No distortion of lower symmetry was looked for, except any that an order of spins or orbitals brings, so the crystal may be unstable against one.", "The hull is built from a list of measured and predicted phases of these elements, in the same method. Most of those were relaxed by a learned potential and then loosely by DFT, which in a few left the potential's cell as it was.", "In our tests the cohesive energies of 22 transition metals missed by 0.4 eV per atom on average, and a compound carries its elements' errors in proportion.", "The formation energy is relative to bcc Rb, bcc K, ω-Zr (lower in r²SCAN than its usual form) and F₂ molecules.", "Our list of phases has no other structure of this formula, so none was compared.", "The gap of a halide in r²SCAN is typically 25 to 35% too narrow, by our tests."], "values": {"formation_energy_eV_per_atom": -3.644, "energy_above_hull_meV_per_atom": 44, "cohesive_energy_eV_per_atom": 5.04, "band_gap_eV": 7.71, "gap_is_direct": true, "least_direct_gap_eV": 7.71, "density_g_per_cm3": 2.96, "volume_Å3_per_atom": 20.58, "magnetic_order": "none", "dimensions_of_bonding": 3, "is_polar": false, "nearest_neighbours_Å": {"Zr–F": 2.02, "K–F": 2.65, "Rb–F": 2.83}, "neighbours": {"Rb": "6 F at 2.83 Å [RbF₆ octahedron, angles 84 to 96°]", "K": "6 F at 2.65 Å", "Zr": "6 F at 2.02 Å [ZrF₆ octahedron]", "F": "1 Zr at 2.02 Å, 1 K at 2.65 Å and 1 Rb at 2.83 Å"}, "shortest_distances_of_other_pairs_Å": {"K–Zr": 3.72}, "lowest_mixture_of_other_formulas": [{"formula": "K2ZrF6", "space_group": "C2/c", "share_of_atoms": 0.5, "formation_energy_eV_per_atom": -3.696, "structure_is_from": "the Materials Project"}, {"formula": "Rb2ZrF6", "space_group": "C2/c", "share_of_atoms": 0.5, "formation_energy_eV_per_atom": -3.681, "structure_is_by_analogy": true}], "energy_above_that_mixture_meV_per_atom": 44}, "structure": {"cell": {"a": 6.448, "c": 10.286}, "sites": [["Rb", "2b", 0, 0, 0], ["K", "2c", "1/3", "2/3", 0.25], ["Zr", "2d", "2/3", "1/3", 0.25], ["F", "12i", 0.0709, 0.4079, 0.6413]], "relaxed_in": "r²SCAN", "before_relaxation": {"source": "a calculated one from the Alexandria database", "space_group": "P-31c", "cell": {"a": 6.568, "c": 10.132}, "sites": [["Rb", "2b", 0, 0, 0], ["K", "2c", "1/3", "2/3", 0.25], ["Zr", "2d", "2/3", "1/3", 0.25], ["F", "12i", 0.0715, 0.4081, 0.6388]]}}, "notes_on_the_results": {"notes": ["The Rb₂ZrF₆ in the mixture lies 5 meV per atom below a measured form, which is in space group P-3m1 (COD 1534286).", "No moments survive from a start with parallel spins.", "The band gap is direct, at Γ. The valence bands are as high at a point near k = (0.62, −0.29, 0.42), to within 0.01 eV. Here k is in the reciprocal axes of the conventional cell."]}, "run_times": {"relaxation_and_ground_state": ["The learned potential PET-MAD, first guess at the structure, which DFT may not use (18 atoms): 7 s on 4 vCPUs (AMD EPYC).", "r²SCAN single point, 2 runs (18 atoms): 20 s (24 k-points, spin-polarised) and 26 s (144 k-points) on 4 vCPUs (Intel Xeon).", "r²SCAN relaxation (18 atoms, 24 k-points, 7 steps): 26 s on 4 vCPUs (Intel Xeon).", "r²SCAN single point with band energies (18 atoms, 24 k-points, bands at 39 k-points): 12 s on 16 vCPUs (Intel Xeon).", "r²SCAN single point with band energies (18 atoms, 24 k-points, bands at 15 k-points): 18 s on 4 vCPUs (Intel Xeon).", "Together these used 9.7 vCPU-minutes."]}}